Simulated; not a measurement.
{"formula": "Co2Si3", "space_group": "P-4c2", "property": "Bader charges", "method": {"name": "r²SCAN, with Bader's analysis of the density", "program": "our DFT code", "known_error": "In our tests on over 100 crystals, our DFT code's and VASP's mean charges of an element differed by 0.01 e in the median, and by about 0.3 e at most, in perchlorates, where our DFT code's match a calculation with all the electrons."}, "notes": ["Sites are numbered by element in the order of the structure's list, and are given only where an element's atoms differ by 0.05 e or more.", "A Bader charge is not an oxidation state: in a salt it's usually smaller, and in an alloy it also counts how the atoms share the space.", "Our own script averages the atoms' charges, and gives any maximum of the density on a bond between two like atoms of a non-metal or metalloid to those atoms.", "Electrons between the atoms, as in an electride, count as an atom's unless the density has a maximum there.", "The remaining notes are on the crystal's structure and ground state.", "A real form can lie above another if it is made at high pressure or temperature. DFT can also misrank two forms, as r²SCAN puts rutile above anatase, and hcp Co above bcc.", "r²SCAN puts the magnetic metals Cr, Fe and Co too low in energy beside many of their compounds, so one that has been made can seem unstable, most of all where that element is among its competing phases."], "caution": "The crystal's structure or ground state is in some doubt; see the notes after the results.", "values": {"mean_charges_e": {"Co": -0.59, "Si": 0.39}, "charges_of_unlike_sites_e": {"Si1": 0.31, "Si2": 0.44}, "mean_basin_volumes_Å3": {"Co": 11.9, "Si": 11.9}}, "structure": {"cell": {"a": 5.35, "c": 8.336}, "sites": [["Co", "2a", 0, 0, 0.25], ["Co", "2d", 0.5, 0.5, 0], ["Co", "4i", 0, 0.5, 0.1304], ["Si", "4e", 0.3276, 0.3276, 0.25], ["Si", "8j", 0.1519, 0.3007, 0.9057]], "relaxed_in": "r²SCAN", "starting_structure": "a calculated one from the Materials Project"}, "ground_state": {"method": "r²SCAN", "program": "our DFT code", "energy_above_hull_meV_per_atom": 264, "magnetic_order": "ferromagnetic"}, "notes_on_the_results": {"notes": ["The remaining notes are on the crystal's structure and ground state.", "Another structure of this formula, one from OQMD in space group P-3m1, lies 204 meV per atom below the crystal.", "DFT often gives a metal weak moments that the real one lacks, so this one's may not be real."]}, "run_times": {"this_property": ["Our DFT code, r²SCAN single point with Bader charges (20 atoms, 384 k-points, spin-polarised): 47 s on 16 vCPUs (AMD EPYC)."]}}